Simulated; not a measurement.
{"material": "amorphous Zr₈₃Hf₁₇ oxide", "family": "optical oxide films and glasses", "design": {"base": "Zr", "second": "Hf", "second_percent": 17, "third": null, "third_percent": 0, "fourth": null, "fourth_percent": 0}, "nominal_atomic_percent": {"Hf": 5.67, "O": 66.67, "Zr": 27.67}, "method": "One cell of this glass, which learned potentials quenched from the melt and DFT then relaxed. One cell's values scatter about the glass's. Springs kept the hot anions from pairing. So fast a quench leaves more disorder than a real glass has, and the composition may really crystallise or unmix. VASP then calculated the cells in r²SCAN+rVV10 at one k-point, without spin. A cell counts as relaxed if no force is over 0.15 eV/Å. A learned potential proposes how the ions follow a strain or a field, and directions in which it slides are pinned. That can leave one cell's modulus a fifth too high. The moduli are Voigt's averages, an upper bound. Neighbours are counted within 1.32 times the cation's usual distance to its three nearest anions, and their means are over the cations. The mean bond length averages each kind of bond's median. The formation energy is from the elements' crystals and molecules, whose runs had their own cutoff and k-meshes, with no correction. The electrons' responses are plain r²SCAN's. The spectrum is of independent electrons on a finer mesh, with the empty bands raised by HSE06's shift. Tauc's line is fitted where α is 30,000 to 200,000 per cm, and no gap is given where it ends well below the cells' lowest transitions. The index is at 633 nm, from ε∞ in a finite field, with that spectrum's dispersion.", "check_against_measurements": {"summary": "Against measurements on dense films and bulk glasses of oxides and oxynitrides, this method's mean error, and its root-mean-square error in a change, were: density 1% low and 5% (45 cases); Young's modulus 18% low and 21% (29 cases); index 1% high and 3% (34 cases); dielectric constant κ 3% low and 37% (76 cases); Tauc gap 13% low and 23% (31 cases, and 1 with no value). Over amorphous materials of all sorts, they were 1% high and 2% for 50 bond lengths, and 1% high and 13% for 53 coordination numbers. No formation energy or thermal conductivity was compared.", "properties": {"density": {"bar": "met", "least_change_taken_as_resolved": "12%"}, "Young's modulus": {"bar": "missed, with an error in a change of 21% (23% among films), against a bar of 11% and 64% for predicting no change", "least_change_taken_as_resolved": "26%"}, "refractive index": {"bar": "missed, with an error in a change of 4.1% among films, against a bar of 3.5% and 19% for predicting no change", "least_change_taken_as_resolved": "7%"}, "dielectric constant κ": {"bar": "missed, with an error in a change of 37% (45% among films), against a bar of 15% and 90% for predicting no change", "least_change_taken_as_resolved": "57%"}, "Tauc gap": {"bar": "missed, with an error in a change of 23%, against a bar of 9% and 39% for predicting no change", "least_change_taken_as_resolved": "26%"}, "mean bond length": {"bar": "missed, with an error in a change of 2.7% among films, against a bar of 2% and 22% for predicting no change", "least_change_taken_as_resolved": "4%"}, "mean coordination number": {"bar": "missed, with an error in a change of 13% (15% among films), against a bar of 10% and 69% for predicting no change", "least_change_taken_as_resolved": "17%"}}}, "known_limit": "In the comparison with measurements, five of nine films with much La or Zr had a calculated κ of 1.6 to 1.8 times the measured one, though two of LaLuO₃ had a third too little. So a rise in κ that comes from adding either may not be real.", "atoms_in_the_cell": {"Hf": 6, "O": 68, "Zr": 28}, "density_g_per_cm3": 6.098, "youngs_modulus_gpa": 148.832, "mean_coordination": 6.559, "mean_bond_length_angstrom": 2.123, "formation_energy_ev_per_atom": -3.681, "static_dielectric_constant": 20.385, "refractive_index": 2.156, "tauc_gap_ev": 5.326, "bulk_modulus_gpa": 129.489, "shear_modulus_gpa": 56.874, "electronic_dielectric_constant": 4.494, "hse06_gap_between_levels_at_gamma_ev": 5.313, "failures": [], "structure_from_the_learned_potential": {"cubic_cell_side_angstrom": 10.914, "positions_angstrom": {"Hf": [[5.697, 5.099, 10.465], [6.655, 1.415, 5.846], [6.545, 3.426, 3.412], [3.78, 2.635, 0.572], [5.679, 2.126, 8.974], [4.35, 5.69, 7.578]], "O": [[9.242, 0.252, 1.341], [4.98, 1.404, 7.139], [10.27, 4.697, 3.06], [9.17, 8.504, 7.723], [3.201, 0.904, 1.603], [2.663, 1.772, 4.239], [3.903, 7.087, 3.426], [5.749, 3.072, 10.77], [8.286, 5.725, 7.881], [8.567, 8.324, 10.528], [5.075, 4.121, 8.636], [3.42, 6.848, 9.413], [0.591, 10.302, 2.896], [0.228, 9.066, 0.578], [1.414, 0.7, 10.785], [5.182, 2.495, 4.778], [8.322, 7.74, 5.346], [9.331, 2.823, 10.313], [2.4, 3.457, 2.041], [0.327, 10.39, 5.68], [6.079, 5.923, 6.332], [10.737, 7.975, 3.872], [0.726, 7.159, 9.293], [2.83, 9.59, 6.013], [7.356, 10.381, 5.968], [0.026, 4.755, 0.062], [3.949, 4.749, 0.496], [5.774, 8.404, 5.25], [1.828, 5.118, 3.971], [7.353, 2.498, 7.663], [0.331, 1.534, 8.716], [6.131, 8.961, 8.092], [5.949, 6.591, 8.975], [7.537, 5.36, 0.467], [9.408, 10.62, 9.601], [3.59, 9.627, 8.565], [3.922, 1.399, 9.756], [5.103, 4.855, 3.227], [2.088, 6.464, 1.157], [7.647, 3.124, 5.169], [6.155, 9.17, 0.119], [10.16, 5.312, 5.698], [2.159, 5.618, 7.785], [9.152, 6.854, 2.008], [9.361, 0.624, 6.913], [4.011, 7.579, 6.983], [5.167, 10.877, 4.99], [5.315, 6.925, 0.632], [5.152, 2.409, 2.199], [9.019, 10.191, 3.963], [6.382, 7.761, 2.897], [2.265, 1.274, 7.1], [3.378, 9.077, 0.404], [1.301, 7.464, 6.006], [2.963, 9.554, 3.067], [2.143, 3.494, 10.174], [7.525, 5.403, 3.91], [3.617, 4.555, 6.038], [10.498, 1.91, 4.413], [7.192, 1.086, 3.735], [10.742, 2.519, 1.783], [7.946, 9.238, 1.944], [1.004, 9.638, 8.5], [9.93, 3.071, 7.344], [7.119, 0.884, 9.718], [8.139, 3.051, 2.201], [5.463, 10.216, 2.533], [1.292, 3.285, 5.769]], "Zr": [[7.362, 7.38, 7.329], [7.356, 7.417, 1.034], [0.413, 2.567, 10.655], [9.344, 4.49, 1.247], [5.74, 6.472, 4.373], [3.425, 2.544, 5.93], [4.882, 8.346, 9.681], [9.335, 9.685, 6.021], [4.756, 9.567, 6.565], [4.353, 0.932, 3.286], [0.956, 3.228, 3.46], [6.893, 9.718, 3.933], [3.186, 5.39, 2.423], [1.513, 9.165, 4.583], [1.854, 5.64, 10.307], [0.264, 1.559, 6.446], [9.385, 6.345, 4.062], [1.36, 5.361, 5.962], [1.895, 10.224, 1.302], [9.152, 1.36, 2.969], [7.896, 10.34, 0.023], [10.331, 8.712, 9.523], [9.97, 9.075, 2.273], [2.218, 0.372, 8.91], [4.479, 8.517, 2.021], [8.568, 4.229, 6.651], [2.143, 7.982, 7.839], [8.995, 1.566, 8.754]]}}, "structure_relaxed_by_dft": {"cubic_cell_side_angstrom": 10.867, "positions_angstrom": {"Hf": [[5.655, 5.08, 10.417], [6.661, 1.402, 5.823], [6.527, 3.409, 3.397], [3.765, 2.611, 0.568], [5.645, 2.112, 8.929], [4.34, 5.663, 7.529]], "O": [[9.23, 0.229, 1.328], [4.969, 1.329, 7.109], [10.208, 4.665, 3.02], [9.136, 8.469, 7.687], [3.184, 0.903, 1.59], [2.663, 1.748, 4.232], [3.873, 7.062, 3.434], [5.727, 3.063, 10.722], [8.279, 5.721, 7.917], [8.518, 8.285, 10.472], [5.02, 4.088, 8.59], [3.409, 6.825, 9.364], [0.589, 10.271, 2.894], [0.232, 9.009, 0.573], [1.395, 0.678, 10.728], [5.178, 2.489, 4.776], [8.274, 7.713, 5.314], [9.259, 2.822, 10.297], [2.395, 3.441, 2.038], [0.326, 10.363, 5.685], [6.1, 5.862, 6.32], [10.689, 7.949, 3.879], [0.731, 7.121, 9.247], [2.83, 9.568, 6.005], [7.301, 10.309, 5.958], [0.047, 4.715, 0.043], [3.886, 4.728, 0.455], [5.737, 8.362, 5.228], [1.789, 5.127, 3.939], [7.298, 2.53, 7.632], [0.291, 1.524, 8.684], [6.116, 8.938, 8.089], [5.924, 6.559, 8.936], [7.495, 5.329, 0.452], [9.358, 10.576, 9.556], [3.573, 9.593, 8.532], [3.914, 1.365, 9.723], [5.087, 4.84, 3.179], [2.08, 6.455, 1.141], [7.658, 3.096, 5.136], [6.118, 9.102, 0.157], [10.111, 5.299, 5.677], [2.164, 5.56, 7.767], [9.12, 6.842, 1.994], [9.261, 0.655, 6.85], [4.021, 7.55, 6.954], [5.159, 10.832, 4.951], [5.268, 6.868, 0.641], [5.136, 2.405, 2.187], [8.981, 10.154, 3.948], [6.342, 7.717, 2.88], [2.242, 1.307, 7.084], [3.37, 9.051, 0.39], [1.313, 7.444, 5.986], [2.965, 9.522, 3.059], [2.141, 3.422, 10.105], [7.489, 5.371, 3.897], [3.614, 4.569, 5.961], [10.458, 1.903, 4.396], [7.157, 1.077, 3.719], [10.701, 2.483, 1.779], [7.908, 9.202, 1.939], [0.992, 9.601, 8.451], [9.876, 3.082, 7.316], [7.079, 0.878, 9.668], [8.102, 3.02, 2.18], [5.445, 10.175, 2.496], [1.29, 3.283, 5.726]], "Zr": [[7.338, 7.353, 7.344], [7.321, 7.378, 1.028], [0.404, 2.537, 10.607], [9.282, 4.443, 1.193], [5.709, 6.436, 4.372], [3.418, 2.54, 5.904], [4.844, 8.319, 9.653], [9.291, 9.641, 5.989], [4.761, 9.561, 6.555], [4.35, 0.92, 3.269], [0.938, 3.237, 3.439], [6.858, 9.659, 3.912], [3.169, 5.38, 2.411], [1.519, 9.138, 4.575], [1.862, 5.584, 10.246], [0.245, 1.573, 6.412], [9.351, 6.315, 4.035], [1.351, 5.351, 5.937], [1.887, 10.183, 1.302], [9.128, 1.339, 2.956], [7.85, 10.299, 0.028], [10.295, 8.669, 9.479], [9.928, 9.028, 2.257], [2.216, 0.371, 8.866], [4.462, 8.473, 2.011], [8.5, 4.239, 6.639], [2.148, 7.954, 7.815], [8.944, 1.568, 8.711]]}}, "run_times": ["melt and quench on the learned potential PET-MAD-S 1.6 (with VASP's single points, to correct its pressure), 6 runs (99 to 102 atoms): 4,863 to 7,827 s each on 4 vCPUs (AMD EPYC).", "r²SCAN+rVV10 relaxation in VASP, 6 runs (99 to 102 atoms): 268 to 1,756 s each on 16 vCPUs (AMD EPYC, Intel Xeon).", "r²SCAN response to a field in VASP, 4 runs (99 to 102 atoms): 1,008 to 2,651 s each on 16 vCPUs (AMD EPYC, Intel Xeon).", "r²SCAN+rVV10 force constants in VASP, 4 runs (99 to 102 atoms): 640 to 883 s each on 16 vCPUs (AMD EPYC).", "r²SCAN+rVV10 elastic constants in VASP, 6 runs (99 to 102 atoms): 757 to 1,436 s each on 16 vCPUs (AMD EPYC, Intel Xeon).", "HSE06 levels in VASP, 4 runs (99 to 102 atoms): 168 to 373 s each on 16 vCPUs (AMD EPYC, Intel Xeon).", "r²SCAN optical spectrum in VASP, 4 runs (99 to 102 atoms): 708 to 1,038 s each on 16 vCPUs (AMD EPYC)."]}